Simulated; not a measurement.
{"formula": "Ac2H5", "space_group": "I4_1/amd", "property": "relaxed structure and formation energy", "method": {"name": "r²SCAN", "program": "dft", "known_error": "On compounds other than oxides and halides in our tests, it missed measured formation enthalpies by 0.06 eV per atom and volumes by 1.6% on average."}, "notes": ["A learned potential took the relaxation's first steps, and DFT finished it. No distortion of lower symmetry was looked for, except any that an order of spins or orbitals brings, so the crystal may be unstable against one.", "The values with spin–orbit coupling rest on a further run, with no atom moved. All the others leave it out.", "The hull is built from a list of measured and predicted phases of these elements, in the same method. Most of those were relaxed by a learned potential and then loosely by DFT, which in a few left the potential's cell as it was.", "The states at the Fermi level are averaged over about 0.1 eV.", "The formation energy leaves out zero-point energy, which matters with so much hydrogen.", "A label such as H1 counts that element's sites, in the structure's order.", "The formation energy is relative to fcc Ac and H₂ molecules.", "Our list of phases has no other structure of this formula, so none was compared.", "Actinium has no stable isotope, so this crystal is radioactive."], "structure": {"origin_choice": 2, "cell": {"a": 5.813, "c": 11.938}, "sites": [["Ac", "8e", 0, 0.25, 0.1221], ["H", "4a", 0, 0.75, 0.125], ["H", "16f", 0.2657, 0, 0]], "relaxed_in": "r²SCAN", "before_relaxation": {"source": "a guess, made by putting other elements into another crystal's structure, and relaxing or resizing it with learned potentials", "space_group": "I4_1/amd", "origin_choice": 2, "cell": {"a": 5.826, "c": 11.854}, "sites": [["Ac", "8e", 0, 0.25, 0.1174], ["H", "4a", 0, 0.75, 0.125], ["H", "16f", 0.272, 0, 0]]}}, "values": {"formation_energy_eV_per_atom": -0.682, "energy_above_hull_meV_per_atom": 1, "cohesive_energy_eV_per_atom": 3.36, "band_gap_eV": 0.0, "states_at_fermi_level_per_eV_per_atom": 0.13, "unenhanced_sommerfeld_coefficient_mJ_per_K2_per_mol_of_atoms": 0.31, "density_g_per_cm3": 7.56, "volume_Å3_per_atom": 14.41, "magnetic_order": "none", "formation_energy_with_spin_orbit_eV_per_atom": -0.681, "band_gap_with_spin_orbit_eV": 0.0, "states_at_fermi_level_with_spin_orbit_per_eV_per_atom": 0.13, "dimensions_of_bonding": 3, "is_polar": false, "nearest_neighbours_Å": {"Ac–H": 2.51, "H–H": 2.59}, "neighbours": {"Ac": "11 H (8 at 2.51 to 2.57 and 3 at 2.91 to 2.95 Å) and 12 Ac at 4.11 to 4.22 Å", "H1": "8 H at 2.59 Å and 6 Ac (4 at 2.91 and 2 at 2.95 Å)", "H2": "4 Ac (2 at 2.51 and 2 at 2.57 Å)"}, "lowest_mixture_of_other_formulas": [{"formula": "Ac4H9", "space_group": "I4/mmm", "share_of_atoms": 0.619, "formation_energy_eV_per_atom": -0.688, "structure_is_by_analogy": true}, {"formula": "AcH3", "space_group": "Fm-3m", "share_of_atoms": 0.381, "formation_energy_eV_per_atom": -0.675, "structure_is_from": "the Materials Project"}], "energy_above_that_mixture_meV_per_atom": 1}, "notes_on_the_results": {"notes": ["Through its 11 H, Ac shares faces with 10 Ac, edges with 2 Ac, and corners with 3 Ac.", "The relaxed crystal is itself among the listed phases, one built by analogy with a form of La₂H₅.", "No moments survive from a start with parallel spins.", "Its electrons could fill whole bands, but these overlap the next by at least 1.30 eV."]}, "run_times": {"relaxation_and_ground_state": ["The learned potential PET-MAD, first guess at the structure, which DFT may not use (14 atoms): 15 s on 4 vCPUs (Intel Xeon).", "r²SCAN single point, 3 runs (14 atoms): from 8 s (144 k-points, light settings) to 29 s (75 k-points, spin-polarised) on 4 vCPUs (Intel Xeon), summing to 53 s.", "r²SCAN relaxation, 3 runs (14 atoms): from 13 s (200 k-points, 6 steps) to 32 s (432 k-points, 4 steps) on 16 vCPUs, summing to 68 s.", "r²SCAN single point with band energies (14 atoms, 245 k-points, bands at 105 k-points): 9 s on 16 vCPUs (Intel Xeon).", "r²SCAN single point with density of states (14 atoms, 5×5×5 k-mesh, 10×10×10 k-mesh for the density of states): 6 s on 16 vCPUs (Intel Xeon).", "r²SCAN+SOC single point with density of states (14 atoms, 5×5×5 k-mesh, 10×10×10 k-mesh for the density of states): 77 s on 16 vCPUs (Intel Xeon).", "Together these used 47 vCPU-minutes."]}}